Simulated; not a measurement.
{"formula": "CsPbI3", "space_group": "Pnma", "property": "relaxed structure and ground state", "method": {"name": "r²SCAN", "program": "dft", "spin_orbit_shift_from": {"band gap": "r²SCAN+SOC", "formation energy": "r²SCAN+SOC"}, "in_general": "The crystal is relaxed with density functional theory in a plane-wave PAW code, using r²SCAN, a meta-GGA functional, with spin. DFT starts from a learned potential's guess (PET-MAD or PET-OMat) where that lies near the starting structure, and from the starting structure too where the guess goes far. A few collinear magnetic orders are tried wherever a moment survives, and the relaxation keeps the starting symmetry unless such an order lowers it. All this is at 0 K, for perfectly ordered crystals, without zero-point energy, spin–orbit coupling, a Hubbard U or long-range dispersion forces.", "caveats": ["The edges weren't searched for, so the gap with spin–orbit coupling may be narrower.", "Two forms have this group. This is the yellow one, and the black perovskite is calculated apart."]}, "structure": {"cell": {"a": 10.669, "b": 4.847, "c": 18.017}, "sites": [["Cs", "4c", 0.0813, 0.25, 0.172], ["Pb", "4c", 0.3383, 0.25, 0.9395], ["I", "4c", 0.2031, 0.25, 0.7875], ["I", "4c", 0.3364, 0.25, 0.5019], ["I", "4c", 0.4711, 0.25, 0.1116]], "relaxed_in": "r²SCAN", "starting_structure": "a measured one from the Crystallography Open Database", "before_relaxation": {"space_group": "Pnma", "cell": {"a": 10.45, "b": 4.796, "c": 17.76}, "sites": [["Cs", "4c", 0.0843, 0.25, 0.1709], ["Pb", "4c", 0.3397, 0.25, 0.938], ["I", "4c", 0.2009, 0.25, 0.7872], ["I", "4c", 0.3367, 0.25, 0.5016], ["I", "4c", 0.4681, 0.25, 0.1145]]}}, "values": {"volume_Å3_per_atom": 46.58, "density_g_per_cm3": 5.14, "formation_energy_eV_per_atom": -1.209, "cohesive_energy_eV_per_atom": 2.66, "band_gap_eV": 2.88, "least_direct_gap_eV": 2.92, "formation_energy_with_spin_orbit_eV_per_atom": -1.151, "band_gap_with_spin_orbit_eV": 2.19, "magnetic_order": "none"}, "measured": ["Measured at 295 K: a = 10.450 Å, b = 4.796 Å and c = 17.760 Å (Straus et al., Journal of the American Chemical Society, 2019; COD 4127358). The relaxed volume is 4.7% larger. In the measured cell, the relaxed fractional coordinates put every atom within 0.06 Å of its measured place."], "notes_on_the_results": {"notes": ["Relaxed CsPbI₃: space group Pnma, 20 atoms in the primitive cell, 46.58 Å³ per atom, 5.14 g/cm³", "Neighbours: Cs has 9 I at 3.94 to 4.30 Å. Pb has 6 I at 3.09 to 3.41 Å [PbI₆ octahedron, uneven bonds, angles 84 to 96°]. I1 has 1 Pb at 3.09 Å and 4 Cs (2 at 3.94 and 2 at 3.95 Å). I2 has 2 Pb at 3.26 Å (96° apart) and 3 Cs (2 at 4.00 and 1 at 4.08 Å). I3 has 3 Pb (2 at 3.29 and 1 at 3.41 Å) and 2 Cs at 4.07 and 4.30 Å.", "Formation energy: −1.209 eV per atom, from bcc Cs (space group Im-3m), fcc Pb (space group Fm-3m) and solid I₂ (space group Cmce).", "Magnetism: no moments survive from a start with parallel spins.", "Band gap (r²SCAN): 2.88 eV, indirect, from a point near k = (0, 0.17, 0) to the zone-boundary point k = (0.5, 0, 0.5). The least direct gap is 2.92 eV, at a point near k = (0.4, 0, 0). Here k is in the reciprocal axes of the conventional cell.", "Band gap in r²SCAN, with spin–orbit coupling: 2.19 eV, against 2.88 eV without it. The edges weren't searched for, so the gap with it may be narrower. With it the least direct gap is 2.21 eV.", "In r²SCAN the coupling raises the formation energy by 0.058 eV per atom, to −1.151."]}, "run_times": {"this_calculation": ["r²SCAN single point, 2 runs (20 atoms): 15 s (8 k-points) and 51 s (12 k-points, spin-polarised) on 4 vCPUs (AMD EPYC).", "r²SCAN relaxation, 2 runs (20 atoms): 17 s (12 k-points, 6 steps) and 24 s (42 k-points, 2 steps) on 16 vCPUs (Intel Xeon).", "r²SCAN single point with band energies, 3 runs (20 atoms, 12 k-points): from 15 s (bands at 24 k-points) to 23 s (bands at 41 k-points) on 16 vCPUs, summing to 60 s.", "r²SCAN single point with band energies (20 atoms, 12 k-points, bands at 7 k-points): 25 s on 4 vCPUs (AMD EPYC).", "r²SCAN+SOC single point with band energies (20 atoms, 8 k-points, bands at 15 k-points): 41 s on 16 vCPUs (Intel Xeon).", "Together these used 44 vCPU-minutes."]}}